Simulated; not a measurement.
{"formula": "Tl2CoNp3O12", "space_group": "P-1", "property": "Bader charges", "method": {"name": "r²SCAN+U (U = 2.3 eV on Co and 1 eV on Np), with Bader's analysis of the density", "program": "our DFT code", "known_error": "In our tests on over 100 crystals, our DFT code's and VASP's mean charges of an element differed by 0.01 e in the median, and by about 0.3 e at most, in perchlorates, where our DFT code's match a calculation with all the electrons."}, "notes": ["Sites are numbered by element in the order of the structure's list, and are given only where an element's atoms differ by 0.05 e or more.", "A Bader charge is not an oxidation state: in a salt it's usually smaller, and in an alloy it also counts how the atoms share the space.", "Our own script averages the atoms' charges, and gives any maximum of the density on a bond between two like atoms of a non-metal or metalloid to those atoms.", "The values leave out spin–orbit coupling.", "The remaining notes are on the crystal's structure and ground state.", "The ground state's moments on neptunium are the spins alone, without the orbital moments that spin–orbit coupling brings. The real moments on neptunium, and their order, may be quite different, or they may vanish.", "In our tests on oxides, the gap in r²SCAN with a U missed measured ones by 0.5 eV on average, and was about as often too wide as too narrow.", "With spin–orbit coupling a gap in r²SCAN+U is usually too narrow, so it needn't be nearer the real one than the gap without.", "r²SCAN+U can choose the wrong magnetic order, or give one to a crystal that really has none.", "With a U, an order of the d orbitals can distort a crystal far more than it really does."], "caution": "The crystal's structure or ground state is in some doubt; see the notes after the results.", "structure": {"cell": {"a": 7.399, "b": 7.47, "c": 7.48, "alpha": 64.07, "beta": 64.21, "gamma": 63.72}, "sites": [["Tl", "2i", 0.4906, 0.678, 0.7118], ["Co", "1a", 0, 0, 0], ["Np", "1b", 0, 0, 0.5], ["Np", "1c", 0, 0.5, 0], ["Np", "1d", 0.5, 0, 0], ["O", "2i", 0.0551, 0.6887, 0.0559], ["O", "2i", 0.0662, 0.0547, 0.6805], ["O", "2i", 0.0779, 0.7062, 0.6568], ["O", "2i", 0.2842, 0.9349, 0.9496], ["O", "2i", 0.3182, 0.3322, 0.9437], ["O", "2i", 0.3447, 0.9505, 0.2953]], "relaxed_in": "r²SCAN+U (U = 2.3 eV on Co and 1 eV on Np)", "starting_structure": "a calculated one from the Alexandria database"}, "values": {"mean_charges_e": {"Tl": 0.84, "Co": 1.79, "Np": 2.9, "O": -1.02}, "charges_of_unlike_sites_e": {"Np1": 2.98, "Np2": 2.86, "Np3": 2.88, "O1": -0.99, "O2": -0.93, "O3": -0.99, "O4": -1.06, "O5": -1.09, "O6": -1.04}, "mean_basin_volumes_Å3": {"Tl": 35.1, "Co": 7.8, "Np": 14.1, "O": 15.6}}, "ground_state": {"method": "r²SCAN+U", "program": "our DFT code", "energy_above_hull_meV_per_atom": 108, "magnetic_order": "ferromagnetic", "kind_of_order_is_decided_in_this_method": false}, "notes_on_the_results": {"notes": ["The basins leave out 3% of the cell, where the density is under 0.001 electrons per bohr³.", "The remaining notes are on the crystal's structure and ground state.", "The crystal's relaxation moved far from the starting structure.", "The crystal's relaxation began in space group R-3m with 18 atoms in the primitive cell, and didn't keep that symmetry."]}, "run_times": {"this_property": ["Our DFT code, r²SCAN+U single point with Bader charges (18 atoms, 5×5×5 k-mesh, spin-polarised): 51 s on 16 vCPUs (AMD EPYC)."]}}